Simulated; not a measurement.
{"series": "Wet etching by H₂O₂, as an oxidant, with 3 further water molecules: Si–H, with F or SiH₃ on the centre", "what_changes": "the number of SiH₃ groups on the centre", "about": "These values are gathered from the members' own records, and the series may have further members that aren't given here. A pair of members is compared in the methods that have both. The methods disagree on it if two put it in opposite orders, each by more than any stated margin, and it's otherwise too close to tell if one is within that margin. Signs are counted likewise. A percentage is null where the mean size is within the margin. Agreement between methods doesn't show that they're right.", "quantities": [{"quantity": "the free-energy barrier at 25 °C, in kJ/mol, as the largest rise from the separate reactants, their complex or an intermediate", "methods_and_checks": ["Each cluster is a free molecule, whose name gives the bond that breaks after a dash, or as atoms 1 and 2 of its SMILES, and one step's rate isn't a film's etch rate. The functionals' values are def2-TZVPD single points by PySCF 2.15.1, in SMD water unless another continuum is named, on B3LYP-D4's structures, which a learned potential proposed, and with B3LYP-D4's vibrations. Any CCSD(T) is Psi4 1.11's DLPNO, with MP2's correction to the basis limit and ωB97M-V's solvation. The separate reactants are the cluster alone, and the etchant with its waters, each at 1 mol/L but for water, which is pure. Every method's barrier is along the path whose top is the lowest found by ωB97M-V, though it may start from a minimum beside that path, and every method's highest free energy is on that same path, which needn't be the lowest by the other methods. These calculations missed their check against measurements. ωB97M-V's barriers are 13 kJ/mol (17%) off on average for molecules in water, and order 49 of 53 clearly different pairs rightly, but its differences are about as far off as the measured ones are large. Against films' etch rates it's 27 kJ/mol (30%) off for Si, Ge and their compounds, and 44 (54%) too low for metals' oxides. It orders only 24 of 35 clear pairs of films rightly, and wrongly makes nitride faster than silica in dilute HF, and Ge slower than Si in H₂O₂.", "In our oxidations by peroxides, ωB97M-V is on average 14 kJ/mol (about 12% of the barrier) above CCSD(T) at 100 highest saddles whose O–O is over 1.7 Å, by up to 49, but on average level with it at 292 shorter ones. So a barrier with a long O–O is probably too high, and its choice between two mechanisms with unlike O–O lengths is unreliable.", "The products' complex is the lowest oxidised form that was found, which may lie further steps beyond the last saddle."], "members": [{"member": "SiF₃–H", "note": "Oxidation in several steps.", "ωB97M-V": 77.4, "PBE0-D3(BJ)": 59.1, "r²SCAN-D4": 23.3, "LC-ωPBE-D3(BJ)": 93.4, "CCSD(T)": 79.4, "ωB97M-V in C-PCM": 80.0}, {"member": "Si(SiH₃)F₂–H", "note": "Oxidation in several steps.", "ωB97M-V": 97.2, "PBE0-D3(BJ)": 73.9, "r²SCAN-D4": 32.4, "LC-ωPBE-D3(BJ)": 116.1, "CCSD(T)": 94.4, "ωB97M-V in C-PCM": 104.0}, {"member": "Si(SiH₃)₂F–H", "note": "Oxidation in several steps.", "ωB97M-V": 105.2, "PBE0-D3(BJ)": 93.0, "r²SCAN-D4": 62.1, "LC-ωPBE-D3(BJ)": 123.1, "CCSD(T)": 110.9, "ωB97M-V in C-PCM": 108.5}, {"member": "Si(SiH₃)₃–H", "note": "Oxidation in one step. Its record lists a doubt.", "ωB97M-V": 147.4, "PBE0-D3(BJ)": 134.0, "r²SCAN-D4": 105.0, "LC-ωPBE-D3(BJ)": 167.4, "CCSD(T)": 151.6, "ωB97M-V in C-PCM": 151.1}], "agreement": {"margin": 4.0, "all methods": {"on_each_member's_sign": {"agree": 4, "disagree": 0}, "on_each_pair's_order": {"agree": 6, "disagree": 0}}, "PBE0-D3(BJ) against ωB97M-V": {"on_each_member's_sign": {"agree": 4, "disagree": 0}, "on_each_pair's_order": {"agree": 6, "disagree": 0}, "mean_difference": -16.8, "mean_absolute_difference_as_percent_of_the_mean_size": 15.7, "mean_absolute_difference_in_changes_between_members_as_percent_of_their_mean_size": 17.5}, "r²SCAN-D4 against ωB97M-V": {"on_each_member's_sign": {"agree": 4, "disagree": 0}, "on_each_pair's_order": {"agree": 6, "disagree": 0}, "mean_difference": -51.1, "mean_absolute_difference_as_percent_of_the_mean_size": 47.8, "mean_absolute_difference_in_changes_between_members_as_percent_of_their_mean_size": 35.9}, "LC-ωPBE-D3(BJ) against ωB97M-V": {"on_each_member's_sign": {"agree": 4, "disagree": 0}, "on_each_pair's_order": {"agree": 6, "disagree": 0}, "mean_difference": 18.2, "mean_absolute_difference_as_percent_of_the_mean_size": 17.0, "mean_absolute_difference_in_changes_between_members_as_percent_of_their_mean_size": 6.0}, "CCSD(T) against ωB97M-V": {"on_each_member's_sign": {"agree": 4, "disagree": 0}, "on_each_pair's_order": {"agree": 6, "disagree": 0}, "mean_difference": 2.27, "mean_absolute_difference_as_percent_of_the_mean_size": 3.4, "mean_absolute_difference_in_changes_between_members_as_percent_of_their_mean_size": 12.7}, "ωB97M-V in C-PCM against ωB97M-V": {"on_each_member's_sign": {"agree": 4, "disagree": 0}, "on_each_pair's_order": {"agree": 6, "disagree": 0}, "mean_difference": 4.1, "mean_absolute_difference_as_percent_of_the_mean_size": 3.8, "mean_absolute_difference_in_changes_between_members_as_percent_of_their_mean_size": 6.0}}}, {"quantity": "the path's highest free energy above the separate reactants at 25 °C, in kJ/mol", "methods_and_checks": ["Each cluster is a free molecule, whose name gives the bond that breaks after a dash, or as atoms 1 and 2 of its SMILES, and one step's rate isn't a film's etch rate. The functionals' values are def2-TZVPD single points by PySCF 2.15.1, in SMD water unless another continuum is named, on B3LYP-D4's structures, which a learned potential proposed, and with B3LYP-D4's vibrations. Any CCSD(T) is Psi4 1.11's DLPNO, with MP2's correction to the basis limit and ωB97M-V's solvation. The separate reactants are the cluster alone, and the etchant with its waters, each at 1 mol/L but for water, which is pure. Every method's barrier is along the path whose top is the lowest found by ωB97M-V, though it may start from a minimum beside that path, and every method's highest free energy is on that same path, which needn't be the lowest by the other methods. These calculations missed their check against measurements. ωB97M-V's barriers are 13 kJ/mol (17%) off on average for molecules in water, and order 49 of 53 clearly different pairs rightly, but its differences are about as far off as the measured ones are large. Against films' etch rates it's 27 kJ/mol (30%) off for Si, Ge and their compounds, and 44 (54%) too low for metals' oxides. It orders only 24 of 35 clear pairs of films rightly, and wrongly makes nitride faster than silica in dilute HF, and Ge slower than Si in H₂O₂.", "In our oxidations by peroxides, ωB97M-V is on average 14 kJ/mol (about 12% of the barrier) above CCSD(T) at 100 highest saddles whose O–O is over 1.7 Å, by up to 49, but on average level with it at 292 shorter ones. So a barrier with a long O–O is probably too high, and its choice between two mechanisms with unlike O–O lengths is unreliable.", "The products' complex is the lowest oxidised form that was found, which may lie further steps beyond the last saddle."], "members": [{"member": "SiF₃–H", "ωB97M-V": 77.4, "PBE0-D3(BJ)": 59.1, "r²SCAN-D4": 23.3, "LC-ωPBE-D3(BJ)": 93.4, "CCSD(T)": 79.4, "ωB97M-V in C-PCM": 80.0}, {"member": "Si(SiH₃)F₂–H", "ωB97M-V": 97.2, "PBE0-D3(BJ)": 73.9, "r²SCAN-D4": 32.4, "LC-ωPBE-D3(BJ)": 116.1, "CCSD(T)": 94.4, "ωB97M-V in C-PCM": 104.0}, {"member": "Si(SiH₃)₂F–H", "ωB97M-V": 105.2, "PBE0-D3(BJ)": 93.0, "r²SCAN-D4": 62.1, "LC-ωPBE-D3(BJ)": 123.1, "CCSD(T)": 110.9, "ωB97M-V in C-PCM": 108.5}, {"member": "Si(SiH₃)₃–H", "ωB97M-V": 147.4, "PBE0-D3(BJ)": 134.0, "r²SCAN-D4": 105.0, "LC-ωPBE-D3(BJ)": 167.4, "CCSD(T)": 151.6, "ωB97M-V in C-PCM": 151.1}], "agreement": {"margin": 4.0, "all methods": {"on_each_member's_sign": {"agree": 4, "disagree": 0}, "on_each_pair's_order": {"agree": 6, "disagree": 0}}, "PBE0-D3(BJ) against ωB97M-V": {"on_each_member's_sign": {"agree": 4, "disagree": 0}, "on_each_pair's_order": {"agree": 6, "disagree": 0}, "mean_difference": -16.8, "mean_absolute_difference_as_percent_of_the_mean_size": 15.7, "mean_absolute_difference_in_changes_between_members_as_percent_of_their_mean_size": 17.5}, "r²SCAN-D4 against ωB97M-V": {"on_each_member's_sign": {"agree": 4, "disagree": 0}, "on_each_pair's_order": {"agree": 6, "disagree": 0}, "mean_difference": -51.1, "mean_absolute_difference_as_percent_of_the_mean_size": 47.8, "mean_absolute_difference_in_changes_between_members_as_percent_of_their_mean_size": 35.9}, "LC-ωPBE-D3(BJ) against ωB97M-V": {"on_each_member's_sign": {"agree": 4, "disagree": 0}, "on_each_pair's_order": {"agree": 6, "disagree": 0}, "mean_difference": 18.2, "mean_absolute_difference_as_percent_of_the_mean_size": 17.0, "mean_absolute_difference_in_changes_between_members_as_percent_of_their_mean_size": 6.0}, "CCSD(T) against ωB97M-V": {"on_each_member's_sign": {"agree": 4, "disagree": 0}, "on_each_pair's_order": {"agree": 6, "disagree": 0}, "mean_difference": 2.27, "mean_absolute_difference_as_percent_of_the_mean_size": 3.4, "mean_absolute_difference_in_changes_between_members_as_percent_of_their_mean_size": 12.7}, "ωB97M-V in C-PCM against ωB97M-V": {"on_each_member's_sign": {"agree": 4, "disagree": 0}, "on_each_pair's_order": {"agree": 6, "disagree": 0}, "mean_difference": 4.1, "mean_absolute_difference_as_percent_of_the_mean_size": 3.8, "mean_absolute_difference_in_changes_between_members_as_percent_of_their_mean_size": 6.0}}}, {"quantity": "the free energy of the whole reaction with the neutral reagent, between separate molecules with no explicit water at 25 °C, in kJ/mol", "methods_and_checks": ["Each cluster is a free molecule, whose name gives the bond that breaks after a dash, or as atoms 1 and 2 of its SMILES, and one step's rate isn't a film's etch rate. The functionals' values are def2-TZVPD single points by PySCF 2.15.1, in SMD water unless another continuum is named, on B3LYP-D4's structures, which a learned potential proposed, and with B3LYP-D4's vibrations. Any CCSD(T) is Psi4 1.11's DLPNO, with MP2's correction to the basis limit and ωB97M-V's solvation. The separate reactants are the cluster alone, and the etchant with its waters, each at 1 mol/L but for water, which is pure.", "Against eight measured equilibria, ωB97M-V's net reactions are 28 kJ/mol (109%) too favourable for the four in which HF replaces a borate's OH, and 6 (47%) off on average for the rest."], "members": [{"member": "SiF₃–H", "ωB97M-V": -442.5, "PBE0-D3(BJ)": -437.4, "r²SCAN-D4": -442.3, "LC-ωPBE-D3(BJ)": -442.9, "CCSD(T)": -455.8, "ωB97M-V in C-PCM": -440.4}, {"member": "Si(SiH₃)F₂–H", "ωB97M-V": -455.0, "PBE0-D3(BJ)": -448.0, "r²SCAN-D4": -452.1, "LC-ωPBE-D3(BJ)": -455.2, "CCSD(T)": -466.6, "ωB97M-V in C-PCM": -452.8}, {"member": "Si(SiH₃)₂F–H", "ωB97M-V": -432.6, "PBE0-D3(BJ)": -425.4, "r²SCAN-D4": -428.9, "LC-ωPBE-D3(BJ)": -432.9, "CCSD(T)": -443.4, "ωB97M-V in C-PCM": -430.2}, {"member": "Si(SiH₃)₃–H", "ωB97M-V": -391.8, "PBE0-D3(BJ)": -385.7, "r²SCAN-D4": -387.7, "LC-ωPBE-D3(BJ)": -392.3, "CCSD(T)": -401.8, "ωB97M-V in C-PCM": -389.2}], "agreement": {"margin": 4.0, "all methods": {"on_each_member's_sign": {"agree": 4, "disagree": 0}, "on_each_pair's_order": {"agree": 6, "disagree": 0}}, "PBE0-D3(BJ) against ωB97M-V": {"on_each_member's_sign": {"agree": 4, "disagree": 0}, "on_each_pair's_order": {"agree": 6, "disagree": 0}, "mean_difference": 6.35, "mean_absolute_difference_as_percent_of_the_mean_size": 1.5, "mean_absolute_difference_in_changes_between_members_as_percent_of_their_mean_size": 3.6}, "r²SCAN-D4 against ωB97M-V": {"on_each_member's_sign": {"agree": 4, "disagree": 0}, "on_each_pair's_order": {"agree": 6, "disagree": 0}, "mean_difference": 2.73, "mean_absolute_difference_as_percent_of_the_mean_size": 0.6, "mean_absolute_difference_in_changes_between_members_as_percent_of_their_mean_size": 6.3}, "LC-ωPBE-D3(BJ) against ωB97M-V": {"on_each_member's_sign": {"agree": 4, "disagree": 0}, "on_each_pair's_order": {"agree": 6, "disagree": 0}, "mean_difference": -0.35, "mean_absolute_difference_as_percent_of_the_mean_size": 0.1, "mean_absolute_difference_in_changes_between_members_as_percent_of_their_mean_size": 0.5}, "CCSD(T) against ωB97M-V": {"on_each_member's_sign": {"agree": 4, "disagree": 0}, "on_each_pair's_order": {"agree": 6, "disagree": 0}, "mean_difference": -11.4, "mean_absolute_difference_as_percent_of_the_mean_size": 2.7, "mean_absolute_difference_in_changes_between_members_as_percent_of_their_mean_size": 5.4}, "ωB97M-V in C-PCM against ωB97M-V": {"on_each_member's_sign": {"agree": 4, "disagree": 0}, "on_each_pair's_order": {"agree": 6, "disagree": 0}, "mean_difference": 2.33, "mean_absolute_difference_as_percent_of_the_mean_size": 0.5, "mean_absolute_difference_in_changes_between_members_as_percent_of_their_mean_size": 0.9}}}]}